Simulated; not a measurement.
{"fragment": "Ru(CH2CHCHCH)(PhEt)", "formula": "RuC12H15", "abbreviations": {"PhEt": "ethylbenzene, C8H10"}, "face": "Ru(10-15)", "about": "Part of a network of reactions for the thermal atomic layer deposition of Ru on itself. The slab was cut from the crystal at rev-vdW-DF2's lattice (a = 2.711, c = 4.276 Å), and is 7.2 Å thick, with its lowest 50% of atoms held. It has narrow (0001) terraces, between steps of both close-packed sorts. In rev-vdW-DF2's tests of this slab with Cl, CO and an adatom, a finer k-mesh than the energies' moved an energy of adsorption by up to 0.01 eV (0.6%), a wider cell (where the site was the same) by 0.01 eV (0.6%), and more held layers by 0.13 eV (7.0%), where the percentages are of those energies' mean size.", "method": "Plane-wave PAW DFT. rev-vdW-DF2 made the structures and vibrations, from starts that learned potentials proposed, and r²SCAN+rVV10, optB88-vdW and RPBE are single points on those structures. optB88-vdW is close kin to rev-vdW-DF2, so their agreement shows little, and RPBE has no dispersion, so it binds large fragments too weakly. A star marks what is adsorbed. Each fragment is alone in its cell on a clean face, where a film that grows is crowded and rough. Energies are electronic, with no zero-point energy unless they say so. The slab is Ru100, with its lowest 50 atoms held, in a cell of 1.69 nm² by 25 Å, with a dipole correction. Its k-mesh is 2×2 shifted for structures and 2×2 shifted for energies, which are extrapolated from a Gaussian smearing of 0.2 eV. Each energy had a search for lower electronic states. rev-vdW-DF2's also tested for a magnet, and the other methods have spin only where it found one. Free molecules and solids were relaxed in rev-vdW-DF2 too, in cells and meshes of their own, and each method has one cutoff for them and the slab. Atoms count as bonded within 1.22 times the sum of their covalent radii plus 0.1 Å, and hollows of different stacking aren't told apart. Wavenumbers are with the slab held still, so by the reduced mass the stretch of a bond to one of its atoms is too low, by up to about half where that atom is much the lighter.", "search": "The learned potential PET-MAD relaxed 112 starts, which were made by docking it at random sites. It then tried 96 changes to the lowest. Another learned potential relaxed 144 more starts. DFT relaxed 2 of the proposed structures.", "known_errors": ["Against 9 binding energies of H, O and small molecules on Ru, Rh and Ir, derived from measurements, the mean absolute error was 0.33 eV (29% of the mean size) in rev-vdW-DF2, 0.49 (43%) in r²SCAN+rVV10, 0.33 (29%) in optB88-vdW and 0.29 (25%) in RPBE. In rev-vdW-DF2, all of them were too strong. RPBE's error is mostly that of NH₃ and two alkanes, which it binds too weakly or not at all. In rev-vdW-DF2, 7 differences between them of over 0.2 eV (0.61 on average) were 25% off, and 100% had the right sign. So rev-vdW-DF2 missed our pass mark (0.2 eV and 25%, with differences under 50% off and 85% right in sign). Trends between faces are barely tested. No measured case had a halogen, a precursor or a large ligand, or was on Mo or a compound.", "In all 26 whole reactions that were checked against tabulated enthalpies (of metal halides, carbonyls and RuO₄), all four methods put the way from the gaseous precursor to the film too far uphill, by a mean 1.6 to 1.9 eV a molecule (47% to 57% of the mean size). Their spread doesn't show this error, and how it's shared among the steps is unknown.", "A random 75 early fragments were searched again, about three times as hard and from another seed. In rev-vdW-DF2 that found a state over 0.1 eV lower (3% of a mean formation energy) in 6 of them, by at most 0.8 eV. The larger ones among them had had about 50 to 65 starts on PET-MAD, where later ones have 112."], "first_starts_that_became_something_else_on_PET-MAD": {"RuH(cyclo[C(CH2CH3)CHCCHCHCH])(CH2CHCHCH)*": 2, "Ru(cyclo[C(CH2CH3)CHCCHCHCH])(CH2CHCHCH)* + H*": 2, "Ru(cyclo[C(CH2CH3)CHCHCCHCH])(CH2CHCHCH)* + H*": 1, "RuH(CHCHCHCH)(PhEt)*": 1}, "formation_energy_eV": {"reaction": "Ru(solid) + 12 CH4(g) → Ru(CH2CHCHCH)(PhEt)* + 16.5 H2(g)", "rev-vdW-DF2": 7.55, "r²SCAN+rVV10": 8.4, "optB88-vdW": 7.74, "RPBE": 12.19, "range": "4.64 eV, 52% of their mean size (0.85 eV without RPBE)", "signs": "agree"}, "in_rev-vdW-DF2": {"bonded": "Ru to 5 Ru; C to 1 Ru (×8); C to 2 Ru", "bonds_to_the_slab_Å": {"Ru1–Ru(s)": [2.49, 2.5, 2.58, 2.66, 2.68], "C9–Ru(s)": [2.4], "C10–Ru(s)": [2.17], "C12–Ru(s)": [2.53], "C14–Ru(s)": [2.17], "C16–Ru(s)": [2.36], "C20–Ru(s)": [2.1], "C22–Ru(s)": [2.51], "C24–Ru(s)": [2.15], "C26–Ru(s)": [2.26, 2.3]}, "own_bonds_Å": {"C2–C6": 1.53, "C6–C9": 1.52, "C9–C10": 1.43, "C10–C12": 1.45, "C12–C14": 1.44, "C14–C16": 1.43, "Ru1–C18": 2.17, "C9–C18": 1.46, "C16–C18": 1.45, "Ru1–C20": 2.05, "C20–C22": 1.45, "C22–C24": 1.43, "C24–C26": 1.45, "C26–H27": 1.14}, "bader_charge_e": -0.64, "bader_charges_e": {"Ru1": 0.31, "C2": -0.04, "C6": 0.07, "C9": -0.08, "C10": -0.11, "C12": -0.12, "C14": -0.1, "C16": -0.1, "C18": -0.11, "C20": -0.32, "C22": -0.09, "C24": -0.12, "C26": -0.24}, "work_function_eV": {"clean": 4.87, "with_it": 3.87}, "d_band_centre_of_the_bonded_atoms_when_clean_eV": -1.44, "largest_move_of_a_slab_atom_Å": 0.13, "wavenumbers_cm-1": "56 72 82 118 124 126 151 161 191 203 234 239 247 279 290 310 329 346 388 425 457 488 493 531 543 549 632 634 707 712 736 745 754 768 781 805 832 833 855 916 935 952 953 965 993 1015 1019 1054 1090 1094 1110 1112 1141 1163 1227 1246 1294 1312 1326 1326 1353 1364 1369 1388 1406 1409 1416 1436 1469 2509 2656 2812 2896 2921 2935 2959 2963 2995 3033 3051 3053 3063 3066 3084", "poses_and_their_eV_above_it_on_the_structures_mesh": [["Ru to 5 Ru; C to 1 Ru (×8); C to 2 Ru", 0.0], ["Ru to 5 Ru; C to 1 Ru (×7); C to 2 Ru", 0.75]], "structure_Å": "Ru1 0.00 0.00 0.53; C2 -0.57 4.04 2.32; H3 -1.20 3.86 1.40; H4 -1.22 4.64 2.98; H5 0.32 4.68 2.11; C6 -0.20 2.70 2.94; H7 0.12 2.87 3.99; H8 -1.10 2.07 3.00; C9 0.90 1.91 2.26; C10 2.12 2.56 1.88; H11 2.27 3.62 2.08; C12 3.29 1.76 1.57; H13 4.26 2.29 1.48; C14 3.32 0.35 1.88; H15 4.28 -0.13 2.08; C16 2.09 -0.30 2.22; H17 2.13 -1.32 2.59; C18 0.88 0.47 2.45; H19 0.17 0.07 3.19; C20 -1.61 -0.91 1.41; H21 -1.39 -1.83 1.97; C22 -2.85 -0.24 1.76; H23 -2.85 0.85 1.87; C24 -4.04 -0.92 2.16; H25 -4.80 -0.38 2.73; C26 -4.23 -2.32 1.82; H27 -3.34 -3.00 2.02; H28 -5.15 -2.79 2.17; Ru(s) -0.73 1.23 -1.51; Ru(s) 0.64 -1.31 -1.50; Ru(s) -2.01 -1.11 -0.64; Ru(s) 1.27 2.25 -0.09; Ru(s) 2.60 -0.19 -0.08; Ru(s) 3.86 2.08 -0.87; Ru(s) -4.58 -0.93 0.08; Ru(s) -3.24 -3.38 0.03"}, "notes_on_the_results": {"doubts": ["It has a ring that lies on the slab, and holds its Ru by only one carbon, so it's well on the way to splitting."]}, "run_times": ["a search for a fragment's poses with the learned potential PET-MAD (128 atoms): 1,362 s on 16 vCPUs (AMD EPYC).", "relaxations with a learned potential, and not DFT (128 atoms): 43 s on one shared H100.", "rev-vdW-DF2 relaxation of a slab, 3 runs (100 to 128 atoms): 60 to 1,515 s each on 16 vCPUs (AMD EPYC, Intel Xeon).", "rev-vdW-DF2 single point on a slab, with a search for lower electronic states, 3 runs (100 to 128 atoms): 44 to 722 s each on 16 vCPUs (AMD EPYC).", "r²SCAN+rVV10 single point on a slab, with a search for lower electronic states, 2 runs (100 to 128 atoms): 226 to 1,814 s each on 16 vCPUs (AMD EPYC, Intel Xeon).", "optB88-vdW single point on a slab, with a search for lower electronic states, 2 runs (100 to 128 atoms): 54 to 128 s each on 16 vCPUs (AMD EPYC).", "RPBE single point on a slab, with a search for lower electronic states, 2 runs (100 to 128 atoms): 59 to 62 s each on 16 vCPUs (AMD EPYC, Intel Xeon).", "rev-vdW-DF2 force constants of an adsorbate by finite differences in the DFT code, 5 runs (128 atoms): 1,229 to 2,944 s each on 16 vCPUs (AMD EPYC, Intel Xeon)."]}